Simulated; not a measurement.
{"reaction": "MoHF5 → MoF5 + H", "what": "Loss of H from pentafluorohydridomolybdenum as a radical, in the gas", "about": "Each species is calculated as one uncharged molecule in vacuum, in its lowest form found, whatever its form in a real solid, liquid or vapour. Molecules are chosen to fill series, and some have never been made.", "series": ["Loss of X from MoF5X as a radical, in the gas", "Loss of H from MoHZ5 as a radical, in the gas"], "method": {"program": "The DFT code, in Gaussian basis sets, with all electrons and scalar relativity (X2C).", "structures": "Shapes, conformers and spins were searched with the learned potential OrbMol-v2. The lowest few of each spin were then relaxed in PBE0-D3(BJ), which also gave the harmonic vibrations. That used x2c-TZVPPall on C and H, and the energies' basis on other atoms.", "energies": "Single points on those structures, each with a search for lower electronic states, in x2c-TZVPPall (quadruple zeta from K on) with added diffuse functions, and with no counterpoise correction. Open shells are unrestricted, and so is a singlet where that lowers it. Each species has the spin that is lowest in ωB97M-V, which is the main method. ωB97M(2) is a double hybrid. Its second-order term can fail badly for a partly filled d shell, above all in the first row.", "CCSD(T)": "On restricted Hartree–Fock orbitals, in x2c-TZVPPall, plus MP2's change on going to x2c-QZVPPall with added diffuse functions. Hf to Hg instead have cc-pwCVTZ-PP and cc-pwCVQZ-PP, with core potentials. The valence is correlated, with any shells just under it, and the rest is frozen. It isn't extrapolated to a complete basis.", "thermal_terms": "An ideal gas at 1 bar, of rigid rotors with PBE0-D3(BJ)'s unscaled harmonic vibrations. The entropy of modes under about 100 cm⁻¹ is damped by Grimme's formula. Only one conformer counts, so entropies and free energies of floppy molecules are rough. All the methods share these terms, and the spin–orbit shift.", "charges_and_bond_orders": "Intrinsic charges and spin populations come from the DFT code's own form of intrinsic atomic orbitals, and bond orders are Wiberg–Mayer indices in similar orbitals.", "spin_orbit_coupling": "Its shift is that of self-consistent two-component PBE0, in a triple-zeta basis with spin–orbit core potentials on heavy atoms. A light degenerate radical has its first-order lowering instead, and a free F, Cl or Br atom has its hydride's shift plus that lowering (an atom's from the DFT code's built-in PBE atom)."}, "check_against_measurements": "This reaction counts as unchecked, as the check had too few cases like it. On 30 measured transition metals' bond enthalpies (nearly all to F, Cl or methyl, and none of them to Zr or Hf), ωB97M-V is off by a mean of 18 kJ/mol (4.8%), and passes the marks that were set beforehand.", "check_of_the_search": "Of 139 random reactions that were searched again, with 2.5 times the effort and other random starts, 0 of 263 species and 2 of 32 saddles came out over 4 kJ/mol lower. The largest fall in a barrier was 41 kJ/mol (13%). The reaction enthalpies moved by a mean of 0.1 kJ/mol (0.04%). That leaves out 1 whose repeat hadn't ended.", "products_less_reactants": {"enthalpy_at_298_K_kJ_per_mol": {"ωB97M-V": 111.8, "PBE0-D3(BJ)": 113.7, "r²SCAN-D4": 143.9, "ωB97M(2)": 117.9, "CCSD(T)": 122.3}, "agreement": "The 5 values agree on its sign. They span 32 kJ/mol, or 29% of ωB97M-V's.", "its_parts_kJ_per_mol": {"ωB97M-V electronic energy": 130.9, "spin–orbit shift": -1.0, "PBE0-D3(BJ) zero-point energy": -25.5, "heating to 298 K": 7.5}, "PBE0-D3(BJ)_entropy_at_298_K_J_per_mol_K": 127, "ωB97M-V_Gibbs_energy_at_1_bar_kJ_per_mol": {"298 K": 74, "500 K": 49, "700 K": 23}, "D3(BJ)_dispersion's_part_of_PBE0's_value_kJ_per_mol": 2.0}, "the_broken_bond_in_PBE0-D3(BJ)": {"ligand": "H", "distances_Å": {"Mo–H": 1.656}, "bond_order": 0.81, "relaxed_force_constant_N_per_m": 235, "ligand's_intrinsic_charge_e": -0.04, "ligand's_Bader_charge_e": -0.12, "electronic_energy_to_part_the_unrelaxed_fragments_kJ_per_mol": 195, "their_relaxation_afterwards_kJ_per_mol": {"the rest": -62, "the ligand": 0}}, "ceilings_on_the_rate": {"method": "A rough ceiling, as no path was searched: the equilibrium constant, times the rate at which the two products would rejoin if every collision of hard spheres 5 Å across did so, and at most kT/h. A barrier to rejoining, a change of spin or the need to line up makes the real rate lower, perhaps by powers of ten. It's the forward rate alone, in the high-pressure limit, so a small molecule at a reactor's pressure can be far slower, and a surface far faster. The rates aren't checked against measurements, and an error of 10 kJ/mol changes one 8-fold at 300 °C. The methods share their entropies, whose error can be tenfold too, and isn't in the spread.", "200 °C": {"log10_of_the_rate_per_s": {"ωB97M-V": 4.8, "PBE0-D3(BJ)": 4.6, "r²SCAN-D4": 1.3, "ωB97M(2)": 4.2, "CCSD(T)": 3.7}, "spread_across_methods_in_powers_of_ten": 3.5, "in_ωB97M-V": {"set_by": "the products' parting", "ΔH_kJ_per_mol": 114, "log10_of_the_prefactor_of_exp(−ΔH/RT)_per_s": 17.5}}, "300 °C": {"log10_of_the_rate_per_s": {"ωB97M-V": 7.0, "PBE0-D3(BJ)": 6.8, "r²SCAN-D4": 4.1, "ωB97M(2)": 6.4, "CCSD(T)": 6.0}, "spread_across_methods_in_powers_of_ten": 2.9, "in_ωB97M-V": {"set_by": "the products' parting", "ΔH_kJ_per_mol": 116, "log10_of_the_prefactor_of_exp(−ΔH/RT)_per_s": 17.5}}, "400 °C": {"log10_of_the_rate_per_s": {"ωB97M-V": 8.5, "PBE0-D3(BJ)": 8.3, "r²SCAN-D4": 6.0, "ωB97M(2)": 8.0, "CCSD(T)": 7.7}, "spread_across_methods_in_powers_of_ten": 2.5, "in_ωB97M-V": {"set_by": "the products' parting", "ΔH_kJ_per_mol": 116, "log10_of_the_prefactor_of_exp(−ΔH/RT)_per_s": 17.5}}}, "species": [{"species": "MoHF5", "name": "pentafluorohydridomolybdenum", "formula": "HF5Mo", "spin": "singlet", "starts_relaxed": {"by the learned potential": 16, "by DFT, until clearly higher": 3}, "in_PBE0-D3(BJ)": {"bonds_to_the_centre": [{"ligand": "H", "count": 1, "distances_Å": {"Mo–H": 1.656}, "bond_order": 0.81, "relaxed_force_constant_N_per_m": 235, "ligand's_intrinsic_charge_e": -0.04}, {"ligand": "F", "count": 5, "distances_Å": {"Mo–F": 1.828}, "bond_order": 0.8, "relaxed_force_constant_N_per_m": 435, "ligand's_intrinsic_charge_e": -0.42}], "angles_degrees": {"F–Mo–F": [81, 82, 86, 93, 129, 143], "F–Mo–H": [73, 78, 130]}, "centre's_charge_e": {"intrinsic": 2.1, "Bader": 2.94}, "dipole_moment_D": 0.8, "highest_filled_level_eV": -10.34, "orbital_gap_eV": 5.38, "zero_point_energy_kJ_per_mol": 54.5, "entropy_at_298_K_J_per_mol_K": 351, "strongest_harmonic_infrared_bands_[cm⁻¹,km/mol]": [[649, 77], [722, 394], [737, 176], [858, 25], [2034, 35]], "atoms_Å": "Mo 0.000 0.000 0.000; H -1.237 0.811 0.744; F 0.506 0.003 -1.756; F 0.603 -1.705 0.268; F 0.644 0.188 1.704; F -1.557 -0.760 -0.569; F 0.552 1.741 -0.136"}}, {"species": "MoF5", "name": "molybdenum pentafluoride", "formula": "F5Mo", "spin": "doublet", "⟨S²⟩_in_ωB97M-V": 0.752, "starts_relaxed": {"by the learned potential": 16, "by DFT, until clearly higher": 6}, "in_PBE0-D3(BJ)": {"bonds_to_the_centre": [{"ligand": "F", "count": 2, "distances_Å": {"Mo–F": 1.809}, "bond_order": 0.88, "relaxed_force_constant_N_per_m": 308, "ligand's_intrinsic_charge_e": -0.41}, {"ligand": "F", "count": 2, "distances_Å": {"Mo–F": 1.863}, "bond_order": 0.75, "relaxed_force_constant_N_per_m": 431, "ligand's_intrinsic_charge_e": -0.48}, {"ligand": "F", "count": 1, "distances_Å": {"Mo–F": 1.789}, "bond_order": 0.9, "relaxed_force_constant_N_per_m": 513, "ligand's_intrinsic_charge_e": -0.38}], "angles_degrees": {"F–Mo–F": [89, 90, 91, 111, 124, 178]}, "centre's_charge_e": {"intrinsic": 2.16, "Bader": 2.9}, "centre's_intrinsic_spin_population": 0.84, "dipole_moment_D": 0.72, "highest_filled_level_eV": -8.03, "orbital_gap_eV": 3.21, "zero_point_energy_kJ_per_mol": 29.0, "entropy_at_298_K_J_per_mol_K": 363, "strongest_harmonic_infrared_bands_[cm⁻¹,km/mol]": [[218, 48], [236, 8], [660, 242], [703, 349], [776, 226]], "atoms_Å": "Mo 0.000 0.000 0.000; F -1.335 -0.711 -0.993; F 1.244 -0.888 -1.066; F 0.786 1.570 -0.342; F -1.269 0.837 1.077; F 0.437 -1.081 1.383"}}, {"species": "H", "name": "hydrogen atom", "formula": "H", "smiles": "[H]", "spin": "doublet", "⟨S²⟩_in_ωB97M-V": 0.75}], "run_times": ["search over shapes, conformers and spins, with the learned potential OrbMol-v2, 2 runs (6 to 7 atoms): 18 to 22 s each on 4 vCPUs (AMD EPYC, Intel Xeon).", "PBE0-D3(BJ) relaxations and vibrations, in the DFT code, 3 runs (1 to 7 atoms): 4 to 1,062 s each on 4 vCPUs (AMD EPYC, Intel Xeon).", "single points in four functionals, with PBE0's charges and bond orders, in the DFT code, 3 runs (1 to 7 atoms): 7 to 83 s each on 4 vCPUs (AMD EPYC, Intel Xeon).", "PBE0 single points without and with spin–orbit coupling, in the DFT code, 3 runs (1 to 7 atoms): 3 to 39 s each on 4 vCPUs (AMD EPYC).", "CCSD(T) in a triple-zeta basis, and MP2 in a quadruple-zeta one, in the DFT code, 2 runs (6 to 7 atoms): 53 to 428 s each on 8 vCPUs (AMD EPYC).", "CCSD(T) in a triple-zeta basis, and MP2 in a quadruple-zeta one, in the DFT code (1 atoms): 2 s on 4 vCPUs (AMD EPYC).", "PBE0-D3(BJ) single points of the two unrelaxed fragments, in the DFT code (6 atoms): 10 s on 4 vCPUs (AMD EPYC)."]}